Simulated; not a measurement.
{"property": "formation energy and charge levels of a defect in a 2D semiconductor or insulator", "host": "monolayer PtSe₂ (1T)", "formula": "PtSe2", "defect": "the atoms of NH on a site of Se", "symbol": "NH_Se", "series": ["Groups on a site of Se, in monolayer PtSe₂, with what is put in changing", "Monolayers with NH on the site of an anion, with the host changing"], "method": "Plane-wave PAW DFT in our DFT code, on a free-standing monolayer that repeats only in its plane, with no symmetry and no vibrations. r²SCAN+rVV10 made 76 rough relaxations in a cell of 36 sites at one k-point, from different sites, remade bonds, random moves and net spins, and from the lowest neutral shapes among 120 relaxations in the learned potential PET-MAD and in another. r²SCAN+rVV10 relaxed the lowest few at each charge in the main cell of 75 sites at Γ, and HSE06, which has no dispersion here, relaxed the lowest few of those, and each charge's shape at the next. r²SCAN+rVV10 also tried HSE06's lowest. rev-vdW-DF2 relaxed only r²SCAN+rVV10's lowest, or failing that HSE06's. Each of these three functionals has its own lattice, which is held. Forces were brought under 0.025 eV/Å. The charges from −2 to +2 were tried. The screened hybrid is a single point on HSE06's structure. It is r²SCAN with a share of exact exchange that follows the sheet's calculated screening, from 6% at short range to 100% at long range. Spin–orbit coupling is only in the values that name it, which are single points with any moment along the normal. Each listed charge's lowest state in the main cell was tested by our DFT code's search for lower electronic states. A charged cell is corrected to a lone defect by our own form of the dielectric-slab correction (after Komsa and others, Phys. Rev. X 4, 031044), with r²SCAN+rVV10's static polarisabilities and the far atoms' potentials.", "lab_check_and_known_error": "This kind missed its lab check for levels, sites and ionisation energies, and passed it for the type of doping. The levels were measured by tunnelling in Mo and W dichalcogenides on substrates, while these sheets are free, and are themselves uncertain by 0.1 to 0.35 eV. With spin–orbit shifts added, HSE06's one-electron levels missed 21 measured depths by 0.30 eV on average (14% of the gap, against a mark of 10%), mostly by being shallower, and ordered 87% of clearly different pairs rightly. Its charge transition levels missed 12 by 0.29 eV (15%), the screened hybrid's by 0.27 (14%), and both ordered only 55% rightly. HSE06 had the measured type of doping in 24 of 26 cases, and the site, shape or spin in 10 of 14, some of them measured on thicker crystals, and two hosts' ionisation energies missed by 3% on average. Before doubtful measurements were set aside those were 25 of 29, 10 of 15 and, for three hosts, 6%. No formation energy was checked against a measurement. In r²SCAN+rVV10, and mostly in Mo and W dichalcogenides, a cell about twice as large moved formation energies and levels by 0.02 eV on average (under 1% of the mean energy or gap), though a shallow carrier's can move by 0.2. In that functional VASP repeated 49 formation energies to 0.02 eV on average (0.7% of their mean size), and 99 levels to under 0.01 eV (0.3% of the gap). In 59 cases from across this kind, a search with three times the starts found an HSE06 state that was over 0.1 eV lower (4% of a typical gap) at 10 of 195 charges, by up to 0.85 eV, though at none in a Mo or W dichalcogenide.", "definitions": "A defect counts as named while its guests stay near their sites and no other atom leaves its own by most of a bond. Other defects of the same atoms, such as swaps, weren't searched in full. Charge transition levels are thermodynamic, between the lowest shapes and spins found at each charge, and include the weakly screened energy of charging a sheet in vacuum. Of the band gaps, only the screened hybrid's and G₀W₀'s have that energy too, so a level just beyond another method's edge (a negative depth) can be inside a free sheet's gap. The screened hybrid's depths can be a few tenths of an eV too large, as its gap is mostly wider than G₀W₀'s and lacks spin–orbit coupling. A substrate or a dielectric would narrow the gap, and make donors and acceptors shallower. A carrier spreads over the cell if its mean weight on the outer half of the atoms is over 60% of that on all. A charge that is only such a carrier isn't counted, and a method that doesn't hold a charge has no value for its levels. A defect that is positive at mid-gap acts as a donor, and one that is negative as an acceptor, while a neutral one may still be a deep trap. There two charges are given where a level lies within 0.1 eV, and a neutral defect's spread carrier counts as given up. The screening length is 2π times the in-plane polarisability. One-electron levels are Kohn–Sham eigenvalues above that method's valence band, aligned by the far atoms with no charge correction. They're among the ten bands on either side of the last filled one, less those that spread over the cell. Without spin or spin–orbit coupling each holds two electrons. HSE06's solid reservoirs have r²SCAN+rVV10's cells, which are scaled to its own minimum unless they hold layers, chains or molecules. In a limit that is rich in one of the host's elements, the monolayer sets the other's, and no further compound is considered. A method in which the monolayer is unstable against its elements has no such limits. Heights count from the bent sheet, and nearest atoms are in Å from the defect's middle, with z along the normal. Moments are Hirshfeld's. A small v is a vacancy.", "notes": ["HSE06 suits metals poorly, so its formation energies that rest on metallic Pt are less sure, though the levels don't rest on that. In HSE06, r²SCAN+rVV10 and rev-vdW-DF2 that metal has a cohesion of about 4.9, 6.1 and 5.9 eV an atom.", "In r²SCAN+rVV10 the level to the charge +2 lies well inside the valence band, and isn't listed.", "At the charge +1, r²SCAN+rVV10 didn't hold a further hole at the defect.", "At the charge -1, r²SCAN+rVV10 didn't hold a further electron at the defect.", "At the charge -2, r²SCAN+rVV10 didn't hold a further electron at the defect."], "host_values": {"lattice_constants_Å": {"HSE06": [3.692], "r²SCAN+rVV10": [3.684], "rev-vdW-DF2": [3.719]}, "bonds_in_HSE06_Å": {"Pt–Se": [2.5]}, "band_gap_eV": {"HSE06": 1.98, "screened hybrid": 2.47, "r²SCAN+rVV10": 1.57, "rev-vdW-DF2": 1.3, "r²SCAN+rVV10 with spin–orbit coupling": 1.4, "G₀W₀ from r²SCAN, on HSE06's structure": 2.35}, "valence_band_from_the_vacuum_eV": {"HSE06": -6.13, "screened hybrid": -6.44, "r²SCAN+rVV10": -5.95, "rev-vdW-DF2": -5.86, "r²SCAN+rVV10 with spin–orbit coupling": -5.75}, "static_screening_length_in_r²SCAN+rVV10_Å": 45.9, "formation_energy_eV_per_formula_unit": {"HSE06": -1.55, "r²SCAN+rVV10": -1.06, "rev-vdW-DF2": -0.88}}, "formation_energy_when_neutral_eV": {"from N₂ gas, H₂ gas and solid Se (P3_121)": {"HSE06": 1.6, "r²SCAN+rVV10": 1.27, "rev-vdW-DF2": 1.24}, "on the two limits": "They are lower bounds, since a guest's own compounds with the host's elements may form first, which can raise them by several eV.", "Pt-rich, with N from N₂ gas and H from H₂ gas": {"HSE06": 0.82, "r²SCAN+rVV10": 0.74, "rev-vdW-DF2": 0.8}, "Se-rich, with N from N₂ gas and H from H₂ gas": {"HSE06": 1.6, "r²SCAN+rVV10": 1.27, "rev-vdW-DF2": 1.24}}, "charge_with_the_Fermi_level_at_mid_gap": {"HSE06": "0", "screened hybrid": "0", "r²SCAN+rVV10": "0", "rev-vdW-DF2": "0"}, "charges_stable_within_the_gap": {"HSE06": [0], "screened hybrid": [0]}, "charge_transition_levels": [], "agreement_of_the_methods": "HSE06, r²SCAN+rVV10 and rev-vdW-DF2 agree on the sign of the formation energy from the elements, and span 0.36 eV, or 23% of the largest. HSE06, screened hybrid, r²SCAN+rVV10 and rev-vdW-DF2 agree on its charge at mid-gap.", "states": [{"charge": 0, "method": "HSE06", "net_spin_μB": 0, "structure": "One N lies 0.59 Å inwards from a site of Se, with 1 H at 1.02 Å and 3 Pt at 2.16 Å. One H lies 0.42 Å outwards from a site of Se, with 1 N at 1.02 Å.", "Bader_charges_e": ["N -0.96", "H +0.36"], "one_electron_levels_in_the_gap_eV": {"HSE06": [], "r²SCAN+rVV10 with spin–orbit coupling": []}, "nearest_atoms": ["N 0.00 0.00 0.59", "H 0.00 0.00 1.61", "Pt -1.75 1.01 -0.17", "Pt 1.75 1.01 -0.17", "Pt 0.00 -2.02 -0.17", "Se 1.88 -1.09 -1.50", "Se 0.00 2.17 -1.50", "Se -1.88 -1.09 -1.50", "Se -1.78 3.11 1.21", "Se 1.80 -3.10 1.21", "Se 1.78 3.11 1.21", "Se -1.80 -3.10 1.21", "Se -3.58 -0.01 1.21", "Se 3.58 -0.01 1.21"]}], "lowest_neutral_shapes_of_the_search": [{"method": "r²SCAN+rVV10, roughly, in the small cell", "above_the_lowest_eV": 0.0, "net_spin_μB": 0, "structure": "One N lies 0.59 Å inwards from a site of Se, with 1 H at 1.02 Å and 3 Pt at 2.17 Å. One H lies 0.43 Å outwards from a site of Se, with 1 N at 1.02 Å."}, {"method": "r²SCAN+rVV10, roughly, in the small cell", "above_the_lowest_eV": 1.81, "net_spin_μB": 0, "structure": "One N lies 0.83 Å inwards from a site of Se, with 1 H at 1.01 Å and 3 Pt at 2.19 Å. One H lies 1.85 Å inwards from a site of Se, with 1 N at 1.01 Å."}], "run_times": ["r²SCAN+rVV10 single point in our DFT code (36 atoms): 16 s on 4 vCPUs (AMD EPYC).", "r²SCAN+rVV10 rough relaxations of the search, up to eight in turn, in our DFT code, 14 runs (37 atoms): 48 to 775 s each on 4 vCPUs (AMD EPYC, Intel Xeon).", "relaxations with a learned potential, and not DFT (37 atoms): 10 s on one shared H100.", "relaxations with the learned potential PET-MAD, and not DFT (37 atoms): 63 s on 16 vCPUs (Intel Xeon).", "r²SCAN+rVV10 single point in our DFT code, 3 runs (75 to 76 atoms): 33 to 36 s each on 16 vCPUs (AMD EPYC).", "r²SCAN+rVV10 relaxation in our DFT code, 7 runs (76 atoms): 72 to 384 s each on 16 vCPUs (AMD EPYC, Intel Xeon).", "HSE06 single point in our DFT code (75 atoms): 195 s on 16 vCPUs (AMD EPYC).", "HSE06 relaxation in our DFT code (76 atoms): 11 s on one H200.", "HSE06 search for a lower electronic state in our DFT code (76 atoms): 39 s on one H200.", "r²SCAN+rVV10 search for a lower electronic state in our DFT code (76 atoms): 141 s on 16 vCPUs (AMD EPYC).", "screened hybrid single point in our DFT code (75 atoms): 23 s on one H200.", "screened hybrid single point with a search for a lower electronic state in our DFT code (76 atoms): 35 s on one H200.", "rev-vdW-DF2 single point in our DFT code (75 atoms): 33 s on 16 vCPUs (AMD EPYC).", "rev-vdW-DF2 relaxation with a search for a lower electronic state in our DFT code (76 atoms): 57 s on 16 vCPUs (AMD EPYC).", "r²SCAN+rVV10 spin–orbit single point in our DFT code (75 atoms): 12 s on one H100.", "r²SCAN+rVV10 spin–orbit single point with a search for a lower electronic state in our DFT code (76 atoms): 18 s on one H200."]}